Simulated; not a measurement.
{"formula": "MoP2O6(P2O7)", "space_group": "P2_12_12_1", "property": "relaxed structure and formation energy", "method": {"name": "r²SCAN", "program": "dft", "known_error": "On oxides and halides in our tests, it missed measured formation enthalpies by 0.07 eV per atom and volumes by 1% on average. Its competing phases and elements may have used any of our builds. Put on one zero, their energies agreed within 0.13 meV per atom in nine of ten, but about one magnetic run in fifty ended in another state."}, "notes": ["The hull is built from a list of measured and predicted phases of these elements, in the same method. Most of those were relaxed by a learned potential and then loosely by DFT, which in a few left the potential's cell as it was.", "In our tests the cohesive energies of 22 transition metals missed by 0.4 eV per atom on average, and a compound carries its elements' errors in proportion.", "A label such as P1 counts that element's sites, in the structure's order.", "The formation energy is relative to bcc Mo, black P (measured enthalpies usually start from red P or else from white P, which lies higher) and O₂ molecules.", "The gap in r²SCAN is typically 20 to 30% too narrow, by our tests."], "structure": {"cell": {"a": 7.056, "b": 8.157, "c": 16.426}, "sites": [["Mo", "4a", 0.2434, 0.2427, 0.271], ["P", "4a", 0.0689, 0.6128, 0.0812], ["P", "4a", 0.0842, 0.1685, 0.5839], ["P", "4a", 0.1111, 0.1167, 0.8398], ["P", "4a", 0.1155, 0.6026, 0.3409], ["O", "4a", 0.0074, 0.7113, 0.002], ["O", "4a", 0.0549, 0.1946, 0.3512], ["O", "4a", 0.0593, 0.4356, 0.0801], ["O", "4a", 0.0815, 0.6878, 0.6933], ["O", "4a", 0.0781, 0.1762, 0.1897], ["O", "4a", 0.0801, 0.7081, 0.8562], ["O", "4a", 0.116, 0.0693, 0.9246], ["O", "4a", 0.1356, 0.5519, 0.4248], ["O", "4a", 0.1524, 0.464, 0.276], ["O", "4a", 0.1698, 0.0083, 0.5933], ["O", "4a", 0.16, 0.9763, 0.7775], ["O", "4a", 0.2224, 0.3208, 0.5976], ["O", "4a", 0.2469, 0.2581, 0.8079]], "relaxed_in": "r²SCAN", "before_relaxation": {"source": "a calculated one from the Alexandria database", "space_group": "P2_12_12_1", "cell": {"a": 7.162, "b": 8.309, "c": 17.096}, "sites": [["Mo", "4a", 0.2418, 0.2376, 0.2777], ["P", "4a", 0.0728, 0.6138, 0.0791], ["P", "4a", 0.0787, 0.1696, 0.5814], ["P", "4a", 0.1079, 0.1292, 0.8365], ["P", "4a", 0.1088, 0.6018, 0.3388], ["O", "4a", 0.0051, 0.7117, 0.0033], ["O", "4a", 0.0487, 0.1916, 0.3543], ["O", "4a", 0.0676, 0.4381, 0.0773], ["O", "4a", 0.0762, 0.695, 0.7037], ["O", "4a", 0.0786, 0.1739, 0.1959], ["O", "4a", 0.0864, 0.7172, 0.8632], ["O", "4a", 0.0972, 0.0943, 0.9201], ["O", "4a", 0.1168, 0.5601, 0.4215], ["O", "4a", 0.1524, 0.4583, 0.28], ["O", "4a", 0.1567, 0.009, 0.5935], ["O", "4a", 0.1661, 0.9826, 0.7824], ["O", "4a", 0.2212, 0.3171, 0.5939], ["O", "4a", 0.249, 0.2648, 0.806]]}}, "values": {"formation_energy_eV_per_atom": -2.065, "energy_above_hull_meV_per_atom": 93, "cohesive_energy_eV_per_atom": 5.18, "band_gap_eV": 1.76, "gap_is_direct": true, "least_direct_gap_eV": 1.76, "density_g_per_cm3": 3.01, "volume_Å3_per_atom": 13.13, "magnetic_order": "none", "dimensions_of_bonding": 3, "is_polar": false, "nearest_neighbours_Å": {"P–O": 1.45, "Mo–O": 1.85}, "neighbours": {"Mo": "6 O at 1.85 to 1.92 Å [MoO₆ octahedron, angles 86 to 95°]", "P1, P2, P3 and P4": "4 O at 1.45 to 1.60 Å", "O1, O12 and O13": "2 P at 1.59 to 1.60 Å (137 to 144° apart)", "O2, O4, O5, O6, O9 and O11": "1 P at 1.55 to 1.57 Å and 1 Mo at 1.85 to 1.92 Å (P–O–Mo 139 to 172°)", "O3, O7, O8 and O10": "1 P at 1.45 Å"}, "lowest_mixture_of_other_formulas": [{"formula": "MoP2O8", "space_group": "P2_12_12", "share_of_atoms": 0.611, "formation_energy_eV_per_atom": -2.183, "structure_is_from": "the Materials Project"}, {"formula": "P2O5", "space_group": "Pnma", "share_of_atoms": 0.389, "formation_energy_eV_per_atom": -2.118, "structure_is_from": "the Materials Project"}], "energy_above_that_mixture_meV_per_atom": 93}, "notes_on_the_results": {"notes": ["DFT reaches this structure both by itself and after a learned potential has taken the relaxation's first steps. No distortion of lower symmetry was looked for, except any that an order of spins or orbitals brings, so the crystal may be unstable against one.", "Through its 6 O, Mo shares corners with 6 P. Through their 4 O, P1 and P2 each share corners with 1 Mo and 2 P (P–O–P 137 to 144°). Through their 4 O, P3 and P4 each share corners with 2 Mo and 1 P (P–O–P 141°).", "Another structure of this formula, one from the Materials Project in space group P-1, lies 6 meV per atom below the crystal. That structure has a formation energy of −2.071 eV per atom and 13.6 Å³ per atom, and is listed with 36 atoms in its primitive cell. On its own mesh of k-points, that structure's gap is 1.7 eV in r²SCAN.", "No moments survive from a start with parallel spins.", "The band gap is direct, at Γ."]}, "run_times": {"relaxation_and_ground_state": ["The learned potential PET-MAD, first guess at the structure, which DFT may not use (72 atoms): 34 s on 4 vCPUs (AMD EPYC).", "r²SCAN single point, 3 runs (72 atoms): from 20 s (48 k-points) to 51 s (12 k-points, spin-polarised) on 16 vCPUs, summing to 1.8 min.", "r²SCAN relaxation, 2 runs (72 atoms): 28 s (12 k-points, 9 steps) and 32 s (8 k-points, 8 steps) on 16 vCPUs.", "r²SCAN single point with band energies, 2 runs (72 atoms, 12 k-points): 26 s (bands at 9 k-points) and 35 s (bands at 39 k-points) on 16 vCPUs (AMD EPYC).", "Together these used 64 vCPU-minutes."]}}